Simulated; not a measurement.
{"formula": "C7H14BiNO2S2", "space_group": "P2_1", "property": "band gap", "method": {"name": "HSE06, without phonons or spin–orbit coupling, but for the values that name the coupling", "program": "dft", "known_error": "In our tests on crystals of molecules or rare-gas atoms, HSE06's gap was 2 to 4.6 eV narrower than our G₀W₀'s and 3.8 narrower than one measured band gap, though 0.3 above one edge of absorption."}, "notes": ["HSE06's band edges were sought on its k-mesh, at points where the ground state's bands lie at or near their edges, and where its own levels pointed to a narrower gap. So a place that symmetry doesn't fix is usually taken from those bands, and is only rough.", "The change that spin–orbit coupling makes to the gap is from HSE06 made self-consistent with it.", "Coordinates of k are in the reciprocal axes of the conventional cell."], "values": {"band_gap_eV": 4.15, "gap_type": "indirect", "valence_top_at": "near k = (0, 0.33, 0.5)", "conduction_bottom_at": "zone-boundary point k = (0, 0, 0.5)", "least_direct_gap_eV": 4.22, "least_direct_gap_at": "near k = (0, 0.27, 0.5)", "band_gap_with_spin_orbit_eV": 3.44, "least_direct_gap_with_spin_orbit_eV": 3.49}, "structure": {"cell": {"a": 8.736, "b": 7.264, "c": 9.14, "beta": 110.17}, "sites": [["N", "2a", 0.1031, 0.0028, 0.255], ["H", "2a", 0.0063, 1.0381, 0.0097], ["H", "2a", 0.0125, 0.9205, 0.6458], ["H", "2a", 0.0383, 0.5892, 0.6154], ["H", "2a", 0.0289, 0.789, 0.37], ["H", "2a", 0.0906, 0.3127, 0.8307], ["H", "2a", 0.1077, 0.3892, 0.2356], ["H", "2a", 0.1104, 0.7171, 0.2252], ["H", "2a", 0.1168, 0.6521, 0.8142], ["H", "2a", 0.1819, 0.1725, 0.1065], ["H", "2a", 0.202, 0.931, 0.0837], ["H", "2a", 0.3815, 0.8055, 0.9694], ["H", "2a", 0.3668, 0.0868, 0.8012], ["H", "2a", 0.4175, 0.2659, 0.0272], ["H", "2a", 0.4596, 0.4651, 0.9379], ["Bi", "2a", 0.3987, 0.0384, 0.4374], ["C", "2a", 0.0044, 0.6412, 0.7122], ["C", "2a", 0.0338, 0.8182, 0.2546], ["C", "2a", 0.0748, 0.3283, 0.3298], ["C", "2a", 0.1243, 0.0384, 0.1042], ["C", "2a", 0.3935, 0.5649, 0.2047], ["C", "2a", 0.4543, 0.9753, 0.8107], ["C", "2a", 0.491, 0.8719, 0.9631], ["O", "2a", 0.2636, 0.5595, 0.0946], ["O", "2a", 0.4111, 0.6494, 0.3344], ["S", "2a", 0.2548, 0.3185, 0.507], ["S", "2a", 0.3558, 0.8205, 0.646]], "relaxed_in": "r²SCAN+rVV10", "starting_structure": "a measured one from the Crystallography Open Database"}, "ground_state": {"method": "r²SCAN+rVV10", "program": "dft", "energy_above_hull_meV_per_atom": 139, "band_gap_eV": 3.4, "band_gap_with_spin_orbit_eV": 2.77, "magnetic_order": "none"}, "notes_on_the_results": {"notes": ["At their nearest, the two edges' k-points lie 0.29 Å⁻¹ apart.", "The remaining notes are on the crystal's structure and ground state.", "Its volume ends 6% smaller than in the measured structure from which it began. The calculation leaves out thermal and zero-point expansion."]}, "run_times": {"this_property": ["HSE06 single point with band energies, 2 runs (54 atoms): 26 s (8 k-points, bands at 5 k-points) and 77 s (18 k-points, bands at 9 k-points) on 16 vCPUs.", "HSE06+SOC single point with band energies (54 atoms, 8 k-points, bands at 5 k-points): 6.7 min on 32 vCPUs (Intel Xeon).", "Together these used 4.0 vCPU-hours."]}}